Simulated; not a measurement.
{"formula": "LaCe2Rh2Pd2Si4", "space_group": "Immm", "property": "orbital make-up of the electronic states", "method": {"name": "r²SCAN, with Löwdin's projections of the states", "program": "our DFT code", "known_error": "In our tests on 61 crystals, our DFT code and VASP agreed within 0.05 eV on a centre and 1 point on a share nine times in ten, but another choice of orbitals often changes a share by 10 to 60% of itself, and typically moves a centre by 0.1 eV, or by 0.3 for an early metal's d and 0.7 for a metal's p."}, "notes": ["Our DFT code projects the states on free atoms' orbitals, made orthogonal by Löwdin's method, and our own script averages over energy, so counts and shares are approximate.", "A shell's centre is the mean energy of the middle 80% of its filled states, over all its element's atoms, and its marks are the means around their 10% and 90% points. Its count includes its share of the bonds, so a formally empty shell has one too.", "Energies are from the Fermi level, and states are counted down to −12 eV, or −17 for La 5d, Ce 5d and Si 3p. A shell may have gaps between its marks, so its centre is a mean and needn't be a level. Weight in a distant band can pull a mark far out, and the centre too.", "Densities of states are of both spins, and are converged to about 5%, except beside narrow peaks and in dips. Those at the Fermi level are averaged over about 0.1 eV, so beside a steep edge they take in its tail.", "The rest of the states lies in shells that aren't named, such as most elements' outer s, or in no orbital, as between the atoms. Most metals' empty p shells aren't projected on, so their neighbours' counts and shares take in part of that weight.", "The d shells of La and Ce are wide enough to take in part of the neighbours' states, so their weight in the filled states and at the Fermi level can be too high.", "The f shell of La is empty in the free atom, so its count is mixed in from other states, and its weight in the filled states and at the Fermi level depends much on the projection.", "These states are calculated without spin–orbit coupling, which would split Ce 4f.", "The remaining notes are on the crystal's structure and ground state.", "r²SCAN leaves the 4f electron of trivalent Ce at the Fermi level, which can make an insulator a metal. A partly filled 4f shell has several states in r²SCAN, and a calculation can end in one that is up to 0.1 eV per atom above the lowest.", "r²SCAN can give a metal moments that are too large, or that the real one lacks, and can choose the wrong order."], "caution": "The crystal's structure or ground state is in some doubt; see the notes after the results.", "structure": {"cell": {"a": 4.119, "b": 4.223, "c": 24.693}, "sites": [["La", "2a", 0, 0, 0], ["Ce", "4j", 0.5, 0, 0.3531], ["Rh", "4i", 0, 0, 0.2496], ["Pd", "4j", 0.5, 0, 0.101], ["Si", "4i", 0, 0, 0.4509], ["Si", "4j", 0.5, 0, 0.2002]], "relaxed_in": "r²SCAN", "starting_structure": "a calculated one from the Open Quantum Materials Database"}, "values": {"filled_shells": {"La 5d": {"electrons_per_atom": 2.1, "centre_eV": -2.52, "lower_mark_eV": -7.4, "upper_mark_eV": -0.4}, "La 4f": {"electrons_per_atom": 0.2, "centre_eV": -1.74, "lower_mark_eV": -5.1, "upper_mark_eV": -0.2}, "Ce 5d": {"electrons_per_atom": 2.1, "centre_eV": -2.65, "lower_mark_eV": -7.0, "upper_mark_eV": -0.3}, "Ce 4f": {"electrons_per_atom": 1.1, "centre_eV": -0.4, "lower_mark_eV": -2.2, "upper_mark_eV": -0.1}, "Rh 4d": {"electrons_per_atom": 8.3, "centre_eV": -3.33, "lower_mark_eV": -5.4, "upper_mark_eV": -1.7}, "Pd 4d": {"electrons_per_atom": 9.2, "centre_eV": -3.71, "lower_mark_eV": -4.9, "upper_mark_eV": -2.3}, "Si 3p": {"electrons_per_atom": 2.8, "centre_eV": -3.05, "lower_mark_eV": -5.6, "upper_mark_eV": -0.6}}, "states_at_the_fermi_level_per_eV_per_atom": 0.66, "mean_states_per_eV_per_atom_in_ranges_from_the_fermi_level": {"−1.5 to 0 eV": 0.64, "−0.3 to 0 eV": 0.87, "0 to 0.3 eV": 0.64, "0 to 1.5 eV": 1.41}, "shares_at_the_fermi_level_percent": {"Ce 4f": 24, "Si 3p": 22, "Ce 5d": 21, "La 5d": 10, "Rh 4d": 8, "Pd 4d": 5, "La 4f": 1, "the rest": 8}, "states_at_the_fermi_level_per_eV_per_atom_of_its_element": {"La 5d": 0.76, "La 4f": 0.069, "Ce 5d": 0.77, "Ce 4f": 0.89, "Rh 4d": 0.29, "Pd 4d": 0.19, "Si 3p": 0.41}}, "ground_state": {"method": "r²SCAN", "program": "our DFT code", "energy_above_hull_meV_per_atom": 2, "magnetic_order": "antiferromagnetic", "kind_of_order_is_decided_in_this_method": false}, "notes_on_the_results": {"notes": ["Within 1.5 eV of the Fermi level the density of states, per eV and atom and averaged over about 0.1 eV, is highest (4.08) at the upper end of that range. Within 1.5 eV of the Fermi level it is lowest (0.47) at −0.65 eV.", "The remaining notes are on the crystal's structure and ground state.", "The magnetic order is undecided, since the lowest states are too close to rank with confidence."]}, "run_times": {"this_property": ["Our DFT code, r²SCAN single point with density of states (22 atoms, 405 k-points, 2,048-point k-mesh for the density of states, spin-polarised): 3.7 min on 16 vCPUs (AMD EPYC)."]}}